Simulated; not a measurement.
{"subject": "Diffusion of one Mg adatom at a B step (with a triangular microfacet) of Cu(111)", "series": ["Adatoms at a B step (with a triangular microfacet) of Cu(111), in which the adatom changes", "Mg adatoms at a B step (with a triangular microfacet) of metals' close-packed faces, in which the substrate's metal changes"], "substrate": "The cell has Cu₉₆ and one adatom, in 10.07 × 11.81 Å at 90°, and is 24.2 Å high. It was cut from the fcc crystal (a = 3.561 Å in r²SCAN+rVV10), with close-packed rows along x, and its lowest 48 atoms are held. The slab is the vicinal (3 3 2) face, whose straight steps have no kinks and lie only five or six rows apart. The clean slab was relaxed in each semilocal method, also from one random shake, which found nothing lower by over 0.02 eV. No other reconstruction was tried, whatever the real face does.", "method": {"r²SCAN+rVV10": "Plane-wave PAW in the DFT code, with a cutoff of 450 eV (the middle of a smooth one), 3 × 3 k-points centred on Γ, Gaussian smearing of 0.15 eV extrapolated to zero, and a dipole correction. Sites and saddles were run without spin, unless a test of each found a lower magnetic state. Each site and saddle is converged to 0.03 eV/Å on DFT's own forces, and each saddle's DFT curvature along its path is negative or nearly zero, unless a doubt says otherwise. Forces had an SCF tolerance of 1e-6 eV an atom, which is looser than the default. Each energy had the default, and the program's search for lower electronic states.", "PBEsol": "Converged in the same way at its own lattice constant (+0.1%), with a cutoff of 420 eV. Its points began at r²SCAN+rVV10's, and it had no search of its own for other sites or paths.", "RPBE": "Converged in the same way at its own lattice constant (+3.2%), with a cutoff of 420 eV. Its points began at r²SCAN+rVV10's, and it had no search of its own for other sites or paths.", "search": "The learned potential PET-MAD-S v1.6.0, corrected to this case's 28 r²SCAN+rVV10 points, proposed the structures. From 17 unlike places it found 4 sites and traced 3 paths between sites, and 1 exchange with one surface atom, of which DFT followed the lowest if it came within about 0.6 eV of the hops. Every energy here is DFT's, but which sites a saddle joins, and the stability of each point in other directions, rest on that corrected potential.", "left_out": "The energies have no zero-point or thermal part, and no spin–orbit coupling. The cell is neutral, and the surface has no defects but those named."}, "known_errors": ["Against 5 measured barriers along steps, r²SCAN+rVV10's median error is 35% (0.27 eV), and against 10 measured Ehrlich–Schwoebel barriers it is 0.15 eV (120% of their mean size), with 0.68 eV the worst. PBEsol's are 39% and 136%, and RPBE's 30% and 98%. Always guessing the median measured value would err by 18% and 0.05 eV (44%), so both miss our marks. It was noticed afterwards that one measured descent probably counts from a trap at the step's brink. Counted so, r²SCAN+rVV10's median error falls to 0.10 eV (85%), which still misses. Real steps have kinks, at which descent can be easier. On flat faces, mostly of metals, r²SCAN+rVV10's barriers have a median error of 26% against 87 measurements, which misses our mark of 20%.", "Against 26 measured adsorption energies of metal atoms, nearly all on metals, r²SCAN+rVV10's median error is 26% (0.53 eV; always guessing the measured median gives 15%), and it binds too strongly in 21. That misses our mark of 10%.", "A harder search from other starts, begun on another potential, was made for 7 random cases of this sort (1 slower one had not ended, and may do worse). It changed none of 27 barriers by over 0.03 eV, and 1 more had a value in only one of the searches. Rearranged structures are only met by chance, and it met one over 0.1 eV below the usual search's lowest in none of those cases.", "In 4 random cases at steps, one more layer with a finer k-mesh and more vacuum changed barriers by a mean of 0.02 eV (4% of their mean size) and at most 0.05 eV, and adsorption energies by a mean of 0.01 eV (1% or less of their mean size) and at most 0.01 eV. It changed one case's Ehrlich–Schwoebel barriers by more, from +0.09 to -0.06 eV by a hop, and from -0.07 to -0.16 by exchange. Wider terraces weren't tried. "], "meanings": "An adsorption energy is from the clean slab and the free atom, and is negative where the atom binds. The terrace's hop runs along the step, between the first and second rows behind the edge's own. A barrier for descending counts from the lowest site at the brink, or from the terrace's if the brink has none. An Ehrlich–Schwoebel barrier is the descent's saddle less that of the terrace's hop. In an exchange the adatom takes the place of an atom of the edge, and pushes it out to the step's foot. Exchange on the terrace and along the foot isn't covered, though on some (100) faces it is the terrace's easier move.", "energies_eV": {"barrier for hopping on the terrace": {"r²SCAN+rVV10": 0.023, "PBEsol": 0.023, "RPBE": 0.02}, "barrier for hopping along the step's foot": {"r²SCAN+rVV10": 0.172, "PBEsol": 0.177, "RPBE": 0.165}, "barrier for descending by a hop": {"r²SCAN+rVV10": 0.447, "PBEsol": 0.438, "RPBE": 0.353}, "Ehrlich–Schwoebel barrier, by a hop": {"r²SCAN+rVV10": 0.449, "PBEsol": 0.435, "RPBE": 0.34}, "barrier for descending by exchange": {"r²SCAN+rVV10": 0.308, "PBEsol": 0.31, "RPBE": 0.231}, "Ehrlich–Schwoebel barrier, by exchange": {"r²SCAN+rVV10": 0.311, "PBEsol": 0.308, "RPBE": 0.218}, "energy at the step's foot, from the terrace": {"r²SCAN+rVV10": -0.595, "PBEsol": -0.598, "RPBE": -0.503}, "adsorption energy at the step's foot": {"r²SCAN+rVV10": -2.641, "PBEsol": -2.556, "RPBE": -1.854}}, "agreement_between_methods": ["The barrier for hopping along the step's foot spans 0.012 eV among these 3 methods, or 7% of their mean size.", "The adsorption energy at the step's foot spans 0.787 eV among these 3 methods, or 33% of their mean size.", "Of descent by a hop and descent by exchange, descent by exchange is lower in r²SCAN+rVV10, PBEsol and RPBE.", "They agree on the sign of each energy that more than one of them gives."], "rates_per_second": {"about": "At 25, 100, 250 and 400 °C, for crossing one copy of that saddle from the site that its barrier counts from, by transition-state theory with no tunnelling or recrossing. Every method takes r²SCAN+rVV10's prefactors, which treat the adatom alone, on a held slab, as a quantum harmonic oscillator. The prefactors haven't been checked against measurements, and an error of 0.1 eV in a barrier changes a rate 49-fold at 25 °C and 5.6-fold at 400 °C.", "hopping on the terrace": {"prefactor": "2.0e12, 2.0e12, 2.0e12, 2.0e12 (from vibrations of 2.5, 2.9 and 7.5 THz at the site, and 3.7 and 7.5 THz across the saddle)", "note": "The barrier is under 3 kT from 25 °C in r²SCAN+rVV10, PBEsol and RPBE. The motion is then no longer by separate hops, and the rate is only a scale.", "r²SCAN+rVV10": "8.0e11, 9.5e11, 1.2e12, 1.3e12", "PBEsol": "8.0e11, 9.5e11, 1.2e12, 1.3e12", "RPBE": "9.0e11, 1.0e12, 1.3e12, 1.4e12", "fastest_over_slowest": "1.1, 1.1, 1.1, 1.1"}, "hopping along the step's foot": {"prefactor": "2.8e12, 2.8e12, 2.8e12, 2.8e12 (from vibrations of 3.2, 5.4 and 7.0 THz at the site, and 6.2 and 7.1 THz across the saddle)", "note": "The barrier is under 3 kT from 400 °C in r²SCAN+rVV10 and RPBE. The motion is then no longer by separate hops, and the rate is only a scale.", "r²SCAN+rVV10": "3.4e9, 1.3e10, 6.1e10, 1.4e11", "PBEsol": "2.8e9, 1.1e10, 5.4e10, 1.3e11", "RPBE": "4.5e9, 1.6e10, 7.1e10, 1.6e11", "fastest_over_slowest": "1.6, 1.5, 1.3, 1.2"}, "descending by a hop": {"prefactor": "2.5e12, 2.5e12, 2.5e12, 2.5e12 (from vibrations of 2.3, 3.1 and 7.4 THz at the site, and 3.2 and 6.5 THz across the saddle)", "r²SCAN+rVV10": "7.1e4, 2.3e6, 1.2e8, 1.1e9", "PBEsol": "1.0e5, 3.1e6, 1.5e8, 1.3e9", "RPBE": "2.7e6, 4.3e7, 1.0e9, 5.7e9", "fastest_over_slowest": "39, 19, 8, 5.1"}, "descending by exchange": {"prefactor": "2.0e12, 2.0e12, 2.0e12, 2.0e12 (assumed to be that for hopping on the terrace, so these rates may be tenfold off or more)", "r²SCAN+rVV10": "1.2e7, 1.4e8, 2.1e9, 9.7e9", "PBEsol": "1.1e7, 1.3e8, 2.0e9, 9.3e9", "RPBE": "2.4e8, 1.5e9, 1.2e10, 3.6e10", "fastest_over_slowest": "22, 12, 5.8, 3.9"}}, "sites_and_saddles_in_r²SCAN+rVV10": {"terrace site": {"nearest_neighbours_A": "2 Cu at 2.53, 1 Cu at 2.56", "distance_beyond_the_edge's_row_A": -3.64, "height_over_the_edge's_row_A": 2.12, "most_displaced_atom_of_the_slab": "Cu, by 0.04 Å", "adatom's_Bader_charge_e": 1.11, "adatom's_Hirshfeld_moment_muB": 0.0, "change_in_the_work_function_eV": -0.72, "atoms_around_the_adatom_A": "Mg 0.00 0.00 0.00; Cu -1.28 -0.29 -2.16; Cu 1.28 -0.29 -2.15; Cu 0.00 1.86 -1.76; Cu 0.00 -2.41 -2.45; Cu -2.51 1.83 -1.72; Cu 2.51 1.83 -1.72; Cu 0.00 0.80 -4.03"}, "saddle on the terrace": {"energy_over_the_terrace_site_eV": 0.023, "nearest_neighbours_A": "2 Cu at 2.47, 1 Cu at 2.87, 1 Cu at 2.96", "distance_beyond_the_edge's_row_A": -3.19, "height_over_the_edge's_row_A": 2.11, "most_displaced_atom_of_the_slab": "Cu, by 0.08 Å", "adatom's_Bader_charge_e": 1.11, "adatom's_Hirshfeld_moment_muB": 0.0, "change_in_the_work_function_eV": -0.73, "adatom's_rough_share_of_the_motion_along_the_path": 0.98, "atoms_around_the_adatom_A": "Mg 0.00 0.00 0.00; Cu -0.60 -0.76 -2.27; Cu 0.71 1.44 -1.88; Cu -1.81 1.37 -1.77; Cu 1.91 -0.73 -2.14; Cu -0.57 3.50 -1.51; Cu -3.10 -0.74 -2.18; Cu 0.68 -2.87 -2.55; Cu 3.21 1.40 -1.81; Cu 0.68 0.35 -4.10"}, "site at the brink": {"energy_over_the_terrace_site_eV": 0.026, "nearest_neighbours_A": "2 Cu at 2.51, 1 Cu at 2.61", "distance_beyond_the_edge's_row_A": -1.56, "height_over_the_edge's_row_A": 2.11, "most_displaced_atom_of_the_slab": "Cu, by 0.05 Å", "adatom's_Bader_charge_e": 1.08, "adatom's_Hirshfeld_moment_muB": 0.0, "change_in_the_work_function_eV": -0.73, "atoms_around_the_adatom_A": "Mg 0.00 0.00 0.00; Cu -1.29 -0.21 -2.14; Cu 1.29 -0.21 -2.14; Cu 0.00 1.90 -1.80; Cu 0.00 -2.32 -2.44; Cu -2.50 1.89 -1.77; Cu 2.51 1.89 -1.77; Cu 0.00 0.92 -4.03"}, "saddle of the descent by a hop": {"energy_over_the_terrace_site_eV": 0.472, "nearest_neighbours_A": "2 Cu at 2.51", "distance_beyond_the_edge's_row_A": 1.05, "height_over_the_edge's_row_A": 1.87, "most_displaced_atom_of_the_slab": "Cu, by 0.03 Å", "adatom's_Bader_charge_e": 0.88, "adatom's_Hirshfeld_moment_muB": 0.0, "change_in_the_work_function_eV": -0.73, "adatom's_rough_share_of_the_motion_along_the_path": 0.98, "atoms_around_the_adatom_A": "Mg 0.00 0.00 0.00; Cu -1.27 -0.71 -2.04; Cu 1.28 -0.71 -2.04; Cu 0.01 -2.82 -2.31; Cu 0.01 0.49 -3.78; Cu -3.76 -0.70 -2.01; Cu 3.78 -0.70 -2.01"}, "saddle of the descent by exchange": {"energy_over_the_terrace_site_eV": 0.334, "nearest_neighbours_A": "1 Cu at 2.49, 1 Cu at 2.55, 1 Cu at 2.56", "distance_beyond_the_edge's_row_A": -0.75, "height_over_the_edge's_row_A": 1.75, "most_displaced_atom_of_the_slab": "Cu, by 0.95 Å, with its neighbours 1 Cu at 2.34, 1 Cu at 2.35, 1 Mg at 2.49, 2 Cu at 2.55, 1 Cu at 2.71 Å", "adatom's_Bader_charge_e": 1.19, "adatom's_Hirshfeld_moment_muB": 0.0, "change_in_the_work_function_eV": -0.57, "adatom's_rough_share_of_the_motion_along_the_path": 0.22, "atoms_around_the_adatom_A": "Mg 0.00 0.00 0.00; Cu -0.01 1.99 -1.50; Cu 1.27 -1.12 -1.91; Cu -1.27 -1.12 -1.91; Cu 2.36 1.04 -1.55; Cu -2.37 1.04 -1.55; Cu 0.00 0.09 -3.73; Cu 0.00 -3.22 -2.26"}, "site at the step's foot": {"energy_over_the_terrace_site_eV": -0.595, "nearest_neighbours_A": "2 Cu at 2.60, 1 Cu at 2.62, 2 Cu at 2.69", "distance_beyond_the_edge's_row_A": 2.37, "height_over_the_edge's_row_A": 0.18, "most_displaced_atom_of_the_slab": "Cu, by 0.05 Å", "adatom's_Bader_charge_e": 1.31, "adatom's_Hirshfeld_moment_muB": 0.0, "change_in_the_work_function_eV": -0.34, "atoms_around_the_adatom_A": "Mg 0.00 0.00 0.00; Cu 1.27 1.04 -2.02; Cu -1.27 1.03 -2.02; Cu 0.00 -1.13 -2.36; Cu 1.24 -2.32 -0.56; Cu -1.25 -2.32 -0.56; Cu 0.00 3.11 -1.59; Cu 2.51 -1.11 -2.31; Cu -2.52 -1.11 -2.31"}, "saddle along the step's foot": {"energy_over_the_terrace_site_eV": -0.424, "nearest_neighbours_A": "1 Cu at 2.42, 1 Cu at 2.48, 2 Cu at 2.83", "distance_beyond_the_edge's_row_A": 2.34, "height_over_the_edge's_row_A": 0.19, "most_displaced_atom_of_the_slab": "Cu, by 0.18 Å", "adatom's_Bader_charge_e": 1.3, "adatom's_Hirshfeld_moment_muB": 0.0, "change_in_the_work_function_eV": -0.35, "adatom's_rough_share_of_the_motion_along_the_path": 0.96, "atoms_around_the_adatom_A": "Mg 0.00 0.00 0.00; Cu 0.00 1.13 -2.13; Cu 0.00 -2.42 -0.55; Cu -1.24 -1.08 -2.30; Cu 1.24 -1.08 -2.30; Cu -2.50 1.03 -1.95; Cu 2.50 1.03 -1.95; Cu -2.48 -2.27 -0.55; Cu 2.48 -2.28 -0.55; Cu -1.27 3.16 -1.61; Cu 1.27 3.16 -1.61"}}, "clean_surface": {"work_function_eV": {"r²SCAN+rVV10": 4.74, "PBEsol": 4.77, "RPBE": 4.43}}, "free_atom": {"moment_muB": {"r²SCAN+rVV10": 0.0, "PBEsol": 0.0, "RPBE": 0.0}}, "run_times": ["r²SCAN+rVV10 relaxation of a bulk metal in the DFT code (1 atoms): 8 s on 8 vCPUs (AMD EPYC).", "r²SCAN+rVV10 relaxation of a clean slab (96 atoms): 491 s on 16 vCPUs (AMD EPYC).", "search for sites and paths on the learned potential PET-MAD-S v1.6.0 (97 atoms): 331 s on 8 vCPUs (AMD EPYC).", "r²SCAN+rVV10 single points that steer the search in the DFT code, 5 runs (97 atoms): 101 to 385 s each on 16 vCPUs (AMD EPYC 9755, Intel Xeon, Intel Xeon 6975P-C).", "search for sites and paths on the learned potential PET-MAD-S v1.6.0, corrected to the DFT points so far, 4 runs (97 atoms): 283 to 683 s each on 8 vCPUs (AMD EPYC).", "r²SCAN+rVV10 points that settle a minimum, and its search for lower states, in the DFT code, 4 runs (97 atoms): 989 to 2,827 s each on 16 vCPUs (Intel Xeon).", "r²SCAN+rVV10 points that settle a saddle, and its search for lower states, in the DFT code, 5 runs (97 atoms): 785 to 1,098 s each on 16 vCPUs (AMD EPYC).", "r²SCAN+rVV10 single point of a clean slab, with the search for lower states, in the DFT code (96 atoms): 538 s on 16 vCPUs (AMD EPYC).", "r²SCAN+rVV10 states of a free atom in the DFT code (1 atoms): 36 s on 8 vCPUs (AMD EPYC).", "r²SCAN+rVV10 single points for the adatom's vibrations in the DFT code, 6 runs (97 atoms): 278 to 843 s each on 16 vCPUs (AMD EPYC, Intel Xeon).", "PBEsol relaxation of a bulk metal in the DFT code (1 atoms): 7 s on 8 vCPUs (AMD EPYC).", "PBEsol relaxation of a clean slab, 2 runs (96 atoms): 31 to 380 s each on 16 vCPUs (AMD EPYC).", "PBEsol single point of a clean slab, with the search for lower states, in the DFT code (96 atoms): 314 s on 16 vCPUs (AMD EPYC).", "PBEsol states of a free atom in the DFT code (1 atoms): 6 s on 8 vCPUs (AMD EPYC).", "PBEsol points that settle a minimum, and its search for lower states, in the DFT code, 3 runs (97 atoms): 433 to 627 s each on 16 vCPUs (AMD EPYC, Intel Xeon).", "PBEsol points that settle a saddle, and its search for lower states, in the DFT code, 4 runs (97 atoms): 496 to 816 s each on 16 vCPUs (Intel Xeon).", "RPBE relaxation of a bulk metal in the DFT code (1 atoms): 6 s on 8 vCPUs (AMD EPYC).", "RPBE relaxation of a clean slab, 2 runs (96 atoms): 41 to 372 s each on 16 vCPUs (AMD EPYC).", "RPBE single point of a clean slab, with the search for lower states, in the DFT code (96 atoms): 398 s on 16 vCPUs (AMD EPYC).", "RPBE states of a free atom in the DFT code (1 atoms): 7 s on 8 vCPUs (AMD EPYC).", "RPBE points that settle a minimum, and its search for lower states, in the DFT code, 3 runs (97 atoms): 503 to 1,020 s each on 16 vCPUs (AMD EPYC, Intel Xeon).", "RPBE points that settle a saddle, and its search for lower states, in the DFT code, 4 runs (97 atoms): 475 to 562 s each on 16 vCPUs (AMD EPYC, Intel Xeon)."]}